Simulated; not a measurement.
{"formula": "Cu2CdSiTeSe3", "space_group": "Cm", "property": "surface energy and band edges", "of": {"face": "(1 1 -1)", "terminations": ["half a plane of Cd, with Se at 0.83 Å beneath it as cut", "half a plane of Cd, with Se at 0.67 Å beneath it as cut"]}, "method": {"name": "r²SCAN on a slab, with HSE06 for the band edges that are marked so", "program": "dft", "known_error": "In our tests on ten faces, ionisation energies were on average 0.4 eV off in HSE06 and 0.8 in r²SCAN, and up to 1.1 and 1.7 too low (MgO), and seven faces' affinities 0.3 and 0.4 eV off on average, and up to 0.9 and 1.2; the surface energy is untested."}, "notes": ["The cut leaves half of one plane on each side, and a face that ends in a whole plane can have very different values.", "The cut breaks 5.4 Cu–Se (2.42 to 2.43 Å), 4.1 Cd–Se (2.66 to 2.69 Å) and 1.4 Cd–Te (2.80 Å) bonds per nm², for the two new faces together.", "The slab's two sides differ, so its energy and stress are their means, and any pair of numbers is in the order of the terminations.", "The slab is bare and stoichiometric. A learned potential (PET-OMat) chose its cut and starting positions, from which r²SCAN relaxed it, with its middle held. A reconstruction may have been missed.", "The values leave out spin–orbit coupling.", "The remaining notes are on the crystal's structure and ground state.", "r²SCAN puts Cu's and Ag's filled d levels too high, so such a compound's gap is typically 0.6 to 1.1 eV too narrow, and can close."], "caution": "Some of these results are doubtful; see the notes after them.", "values": {"mean_surface_energy_J_per_m2": 0.43, "ionisation_energy_eV": [5.04, 4.81], "electron_affinity_eV": [4.35, 4.12], "ionisation_energy_hse06_eV": [5.53, 5.32], "electron_affinity_hse06_eV": [4.16, 3.94], "mean_tensile_surface_stress_averaged_over_directions_N_per_m": -0.1, "outer_atoms_move_out_from_slab_middle_A": [{"Cd": -1.5}, {"Cd": -1.21}]}, "structure": {"cell": {"a": 8.287, "b": 8.237, "c": 6.878, "beta": 126.03}, "sites": [["Cu", "4b", 0, 0.2373, 0], ["Cd", "2a", 0.4943, 0, 0.4776], ["Si", "2a", 0.9767, 0, 0.4798], ["Te", "2a", 0.3524, 0, 0.7599], ["Se", "2a", 0.8913, 0, 0.7448], ["Se", "4b", 0.3576, 0.2779, 0.2237]], "relaxed_in": "r²SCAN", "starting_structure": "a calculated one from the Open Quantum Materials Database", "slab": {"atoms": 64, "thickness_A": 20.6, "surface_cell": {"a": 6.92, "b": 10.87, "gamma": 101.3}}}, "ground_state": {"method": "r²SCAN", "program": "dft", "energy_above_hull_meV_per_atom": 21, "magnetic_order": "none"}, "notes_on_the_results": {"notes": ["Relaxing moves Cd atoms by up to 2.0 Å, so the values are of a face that has rearranged, and may no longer end as it was cut."]}, "run_times": {"this_property": ["The learned potential PET-OMat, first guess at the structure, which DFT may not use (8 atoms): 10 s on 4 vCPUs (Intel Xeon).", "The learned potential PET-OMat, screening and relaxations of candidate slabs, 3 runs (at most 128 atoms): from 78 s (1 face) to 3.2 min (13 faces) on 16 vCPUs, summing to 6.1 min.", "r²SCAN single point, 23 runs: from 24 s (16 atoms, 105 k-points) to 5.0 min (64 atoms, 50 k-points, cell with vacuum) on 16 vCPUs (AMD EPYC), summing to 36 min.", "r²SCAN single point (24 atoms, 9 k-points, cell with vacuum): 37 s on 4 vCPUs (AMD EPYC).", "r²SCAN single point (8 atoms, 175 k-points): 30 s on 4 vCPUs (Intel Xeon 6975P-C).", "r²SCAN single point (24 atoms, 25 k-points, cell with vacuum): 4 s on one H100 GPU.", "r²SCAN relaxation in a fixed cell (24 atoms, 16 k-points, cell with vacuum, 5 steps): 52 s on 16 vCPUs (AMD EPYC).", "r²SCAN relaxation in a fixed cell, 7 runs (cell with vacuum): from 48 s (32 atoms, 16 k-points, 5 steps) to 4.0 min (48 atoms, 8 k-points, 19 steps) on 16 vCPUs (AMD EPYC), summing to 19 min.", "r²SCAN single point with band energies, 4 runs (cell with vacuum): from 1.8 min (32 atoms, 25 k-points, bands at 38 k-points) to 4.2 min (64 atoms, 15 k-points, bands at 22 k-points) on 16 vCPUs (AMD EPYC), summing to 12 min.", "r²SCAN single point with band energies, 2 runs (8 atoms, bands at 1 k-point): 15 s (75 k-points) and 20 s (5×5×5 k-mesh) on 4 vCPUs (AMD EPYC).", "HSE06 single point with band energies (8 atoms, 75 k-points, bands at 3 k-points): 27 s on 16 vCPUs (AMD EPYC).", "HSE06 single point, 4 runs (cell with vacuum): from 71 s (24 atoms, 9 k-points) to 5.0 min (48 atoms, 6 k-points) on 16 vCPUs (AMD EPYC), summing to 15 min.", "Together these used 24 vCPU-hours and 4 s of an H100.", "These runs were for 4 cuts of its faces together."]}}